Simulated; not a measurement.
{"subject": "A step of wet etching: the Si–N bond of Si(OSiH₃)₃–NHSiH₃, attacked in water by HO₂⁻, keeping its O–O bond, with 3 further water molecules", "context": "The cluster is a free molecule that stands for one site of silicon oxynitride, with no lattice to hold it. The etchant is met in the SC-1 clean. Clusters and etchants are crossed systematically, so this needn't be a workable etch, and one step's rate isn't a film's etch rate.", "cluster_smiles": "[SiH3]O[Si:1](O[SiH3])(O[SiH3])[NH:2][SiH3]", "etchant_smiles": "[O-:3]O", "numbered_atoms": "1 is the centre, 2 leaves it, and 3 or an atom like it attacks. Protons on N, O, S and halogens are free to move, so the names are of the starting forms.", "total_charge": -1, "method": {"search": "A learned potential (OrbMol-v2), with a correction for the solvent that we fitted to DFT, searched at random for the complexes, intermediates and saddles, with protons passing directly or by way of the other molecules. It kept only paths on which the named etchant breaks the named bond, though a water may bind the centre too, and which leave the cluster's other bonds whole. So an attack by another of the molecules, on another bond or on a capping group may be faster. Most of that search ran on a quicker network that we taught to copy the potential, which then refined the lowest. All structures are closed shells, so no path by way of radicals, or of the solid's own electrons and holes, was searched.", "structures_and_vibrations": "B3LYP-D4 in PySCF, in a C-PCM continuum of water with SMD's radii (but at least 2 Å for metals), then converged the lowest candidates, followed each saddle downhill to both its ends by relaxations in short steps, and gave the vibrations, by differences of its forces. Its basis is def2-SVP on H to F, and def2-TZVP on heavier atoms without the main groups' f functions, with diffuse functions on N, chalcogens and halogens. Every structure, vibration and energy here is from DFT or beyond. ", "energies": "Final energies are single points by PySCF, in the def2-TZVPD basis with density fitting, in SMD's continuum of water at 25 °C, with SMD18's radii for Br and I and at least 2 Å for each metal. Elements past Kr have def2's scalar-relativistic core potentials, and there is no other relativity, no spin–orbit coupling and no counterpoise correction. The second continuum is C-PCM, with 1.2 times the van der Waals radii (1.32 Å for H, and at least 2.4 Å for metals) and no surface tensions. The values in a vacuum are on the same structures. There most ions with two or more negative charges don't bind their last electrons, which only the basis holds in. CCSD(T) is a composite estimate of its basis limit in a vacuum, with ωB97M-V's solvation energy added: Hartree–Fock in quadruple zeta, MP2's correlation extrapolated from triple and quadruple zeta (both by PySCF), and Psi4's DLPNO-CCSD(T) less its local MP2 in triple zeta, with its normal cut-offs, but for a tight one on pairs and looser ones on triples. The bases are jun-cc-pV(n+d)Z for H, B to F and Al to Cl, cc-pwCVnZ for the d block, and aug-cc-pwCVnZ less its highest diffuse shell for the heavier p block, with core potentials from Cu on. The d block's outer cores and the heavier p block's d shells are correlated, and other cores are frozen. On 14 small reactions of ours, the local approximation was 0.014 eV (0.6% of their mean size) from canonical CCSD(T) on average, and at most 0.04 eV (3%), and bound every complex a little too weakly.", "charges_and_bond_orders": "Charges, Wiberg's bond orders (both in intrinsic atomic orbitals) and frontier levels are ωB97M-V's in SMD. Atoms are numbered by their lines in that point's own structure, and angles are in degrees.", "free_energies": "A free energy adds to each method's energy the zero-point and thermal terms of a rigid rotor and harmonic oscillator, with Grimme's free-rotor entropy for soft modes, at 1 mol/L. Each state is the lowest arrangement that was found for it, with no symmetry number or entropy of conformers, so values are for one bond. Changes of conformer and of hydrogen bonds, the moves of protons away from an intermediate's centre or within the reactants' and products' complexes, and a metal's uptake of water are all taken to be fast.", "barriers_and_rates": "The barrier is the largest rise in free energy along the path, from the separate reactants, their complex, or any intermediate that is reached before that rise's top. B3LYP-D4, with estimated thermal terms, judges which minima off the path are so reached. But where such a minimum seemed deep enough to raise the barrier, and its way in lay within about 30 kJ/mol of that top, ωB97M-V at 25 °C settles it for all methods. Every method's barrier is along the path that is lowest by ωB97M-V, which needn't be its own lowest. Rates are Eyring's, with no tunnelling or recrossing. The continuum is that of pure water at 25 °C at every temperature, which is a rough stand-in for a hot or concentrated bath, and its own entropy is counted in the energy. Bringing molecules together costs a gas's entropy here, so a barrier from the separate reactants probably grows too fast with temperature, by roughly 15 kJ/mol in 100 K, and these rates give no reliable activation energy."}, "known_errors": "These calculations missed their check against measurements, in every method. On 31 measured rates of molecules in water, ωB97M-V's barriers are 13 kJ/mol (17%) off on average, which is over a hundredfold in rate. It orders 49 of 53 clearly different pairs of molecules' rates rightly, but its differences are about as far off as the measured ones are large. Against 19 etch rates of Si, Ge and their compounds, each taken as one site's barrier, it's 27 kJ/mol (30%) off, and orders only 16 of 21 clear pairs rightly, so it doesn't predict selectivities. Its 22 activation energies are 30 kJ/mol (51%) too low on average. No molecule tested an oxidation, fluoride's attack on Si, or any bond of Si or Ge but Si–O, and nothing tested HfO₂, ZrO₂, a low-k film or any III–V compound but AlN. For Si–N bonds, ωB97M-V's barriers are 38 kJ/mol (40%) too low on average against six etch rates of silicon nitride, and they wrongly make it faster than silica in dilute HF. In our own tests, three new searches in place of the one, with an earlier and less thorough way of following them up, moved 102 barriers by 4 kJ/mol (6%) on average, 13 of them by over 10, and by at most 26. Converging and vibrating the structures again in a triple-zeta basis on every atom moved 21 smaller cases' barriers by 1.2 kJ/mol (1.4%) on average, and by at most 4. The forces leave out the grid's response. Adding it, on a finer grid, moved 34 structures' free energies by 0.3 kJ/mol on average (0.4% of a typical barrier), and by at most 3.", "separate_reactants": {"about": "The zero of every level is the cluster alone at 1 mol/L, and the etchant together with its waters at 1 mol/L, each in the continuum. The etchant's waters are arranged as in a further search, for forms with fewer hydrogen bonds, whose softer vibrations lower the free energy. ", "cluster": {"centre": "Si3", "centre's_charge": 1.9, "centre's_neighbours": [{"atoms": "Si3–N2", "group": "NH(Si), which leaves", "length_ang": 1.697, "bond_order": 0.79, "charge": -1.2, "hydrogen_bonds_accepted": 0}, {"atoms": "Si3–O4", "group": "O(Si)", "length_ang": 1.627, "bond_order": 0.72, "charge": -1.01, "hydrogen_bonds_accepted": 0, "angle_from_the_leaving_atom": 106}, {"atoms": "Si3–O6", "group": "O(Si)", "length_ang": 1.635, "bond_order": 0.71, "charge": -1.01, "hydrogen_bonds_accepted": 0, "angle_from_the_leaving_atom": 114}, {"atoms": "Si3–O8", "group": "O(Si)", "length_ang": 1.626, "bond_order": 0.73, "charge": -1.01, "hydrogen_bonds_accepted": 0, "angle_from_the_leaving_atom": 112}], "highest_filled_eV": -9.997, "lowest_empty_eV": 0.778}, "etchant_with_its_waters": {"molecules": "HO₂⁻ + 3 H₂O", "highest_filled_eV": -8.871, "imaginary_modes_counted_as_real_per_cm": ["54i"]}}, "mechanism": "associative: the centre takes a new group, and the bond breaks afterwards", "lowest_path_found": [{"point": "saddle 1", "what": "Between the two ends of its descents, Si3–O10 forms.", "unstable_mode_per_cm": "79i", "that_mode_mostly_changes": ["Si3–O10"], "free_energy_at_25_C_kJ_per_mol": {"ωB97M-V": 39.5, "PBE0-D3(BJ)": 47.4, "r²SCAN-D4": 37.9, "LC-ωPBE-D3(BJ)": 49.1, "ωB97M-V in C-PCM": 35.9}, "energy_without_thermal_terms_by_ωB97M-V_kJ_per_mol": -47.8, "centre": "Si3", "centre's_charge": 1.84, "centre's_neighbours": [{"atoms": "Si3–N8", "group": "NH(Si), which leaves", "length_ang": 1.7, "bond_order": 0.81, "charge": -1.18, "hydrogen_bonds_accepted": 0}, {"atoms": "Si3–O2", "group": "O(Si)", "length_ang": 1.646, "bond_order": 0.69, "charge": -1.0, "hydrogen_bonds_accepted": 0, "angle_from_the_leaving_atom": 120}, {"atoms": "Si3–O4", "group": "O(Si)", "length_ang": 1.676, "bond_order": 0.63, "charge": -1.02, "hydrogen_bonds_accepted": 0, "angle_from_the_leaving_atom": 99}, {"atoms": "Si3–O6", "group": "O(Si)", "length_ang": 1.64, "bond_order": 0.69, "charge": -1.0, "hydrogen_bonds_accepted": 0, "angle_from_the_leaving_atom": 119}, {"atoms": "Si3–O10", "group": "O(O)", "length_ang": 2.421, "bond_order": 0.17, "charge": -0.53, "hydrogen_bonds_accepted": 2, "angle_from_the_leaving_atom": 81}]}, {"point": "intermediate 1", "what": "an adduct", "molecules": "Si₅H₁₄NO₅⁻ + 3 H₂O", "free_energy_at_25_C_kJ_per_mol": {"ωB97M-V": 13.5, "PBE0-D3(BJ)": 22.8, "r²SCAN-D4": 14.0, "LC-ωPBE-D3(BJ)": 20.8, "ωB97M-V in C-PCM": 11.0}, "energy_without_thermal_terms_by_ωB97M-V_kJ_per_mol": -83.3, "centre": "Si3", "centre's_charge": 1.79, "centre's_neighbours": [{"atoms": "Si3–N8", "group": "NH(Si), which leaves", "length_ang": 1.727, "bond_order": 0.77, "charge": -1.17, "hydrogen_bonds_accepted": 0}, {"atoms": "Si3–O2", "group": "O(Si)", "length_ang": 1.69, "bond_order": 0.62, "charge": -0.99, "hydrogen_bonds_accepted": 1, "angle_from_the_leaving_atom": 122}, {"atoms": "Si3–O4", "group": "O(Si)", "length_ang": 1.698, "bond_order": 0.63, "charge": -0.99, "hydrogen_bonds_accepted": 1, "angle_from_the_leaving_atom": 121}, {"atoms": "Si3–O6", "group": "O(Si)", "length_ang": 1.753, "bond_order": 0.53, "charge": -1.01, "hydrogen_bonds_accepted": 0, "angle_from_the_leaving_atom": 91}, {"atoms": "Si3–O10", "group": "O(O)", "length_ang": 1.832, "bond_order": 0.48, "charge": -0.53, "hydrogen_bonds_accepted": 1, "angle_from_the_leaving_atom": 92}]}, {"point": "saddle 2", "what": "Between the two ends of its descents, H28 moves from O11 to N8.", "unstable_mode_per_cm": "933i", "that_mode_mostly_changes": ["N8–H28", "O11–H28"], "free_energy_at_25_C_kJ_per_mol": {"ωB97M-V": 42.3, "PBE0-D3(BJ)": 39.3, "r²SCAN-D4": 29.0, "LC-ωPBE-D3(BJ)": 43.1, "ωB97M-V in C-PCM": 39.5}, "energy_without_thermal_terms_by_ωB97M-V_kJ_per_mol": -39.8, "note": "By ωB97M-V, with the thermal terms, it lies under a neighbouring minimum, and so is no barrier from that side.", "centre": "Si3", "centre's_charge": 1.8, "centre's_neighbours": [{"atoms": "Si3–N8", "group": "NH(Si), which leaves", "length_ang": 1.888, "bond_order": 0.53, "charge": -1.07, "hydrogen_bonds_accepted": 1}, {"atoms": "Si3–O2", "group": "O(Si)", "length_ang": 1.744, "bond_order": 0.55, "charge": -1.01, "hydrogen_bonds_accepted": 0, "angle_from_the_leaving_atom": 175}, {"atoms": "Si3–O4", "group": "O(Si)", "length_ang": 1.672, "bond_order": 0.65, "charge": -1.01, "hydrogen_bonds_accepted": 0, "angle_from_the_leaving_atom": 90}, {"atoms": "Si3–O6", "group": "O(Si)", "length_ang": 1.687, "bond_order": 0.65, "charge": -1.0, "hydrogen_bonds_accepted": 1, "angle_from_the_leaving_atom": 91}, {"atoms": "Si3–O10", "group": "O(O)", "length_ang": 1.726, "bond_order": 0.65, "charge": -0.56, "hydrogen_bonds_accepted": 0, "angle_from_the_leaving_atom": 89}], "other_changing_bonds": [{"atoms": "N8–H28", "length_ang": 1.299, "bond_order": 0.41}, {"atoms": "O11–H28", "length_ang": 1.195, "bond_order": 0.44}]}, {"point": "intermediate 2", "what": "an adduct", "molecules": "Si₅H₁₄NO₅⁻ + 3 H₂O", "free_energy_at_25_C_kJ_per_mol": {"ωB97M-V": 42.9, "PBE0-D3(BJ)": 43.5, "r²SCAN-D4": 35.1, "LC-ωPBE-D3(BJ)": 45.0, "ωB97M-V in C-PCM": 43.6}, "energy_without_thermal_terms_by_ωB97M-V_kJ_per_mol": -49.2, "centre": "Si3", "centre's_charge": 1.81, "centre's_neighbours": [{"atoms": "Si3–N8", "group": "NH₂(Si), which leaves", "length_ang": 1.969, "bond_order": 0.44, "charge": -0.95, "hydrogen_bonds_accepted": 0}, {"atoms": "Si3–O2", "group": "O(Si)", "length_ang": 1.729, "bond_order": 0.56, "charge": -1.01, "hydrogen_bonds_accepted": 0, "angle_from_the_leaving_atom": 179}, {"atoms": "Si3–O4", "group": "O(Si)", "length_ang": 1.683, "bond_order": 0.65, "charge": -1.01, "hydrogen_bonds_accepted": 1, "angle_from_the_leaving_atom": 88}, {"atoms": "Si3–O6", "group": "O(Si)", "length_ang": 1.667, "bond_order": 0.65, "charge": -1.01, "hydrogen_bonds_accepted": 0, "angle_from_the_leaving_atom": 87}, {"atoms": "Si3–O10", "group": "O(O)", "length_ang": 1.693, "bond_order": 0.71, "charge": -0.58, "hydrogen_bonds_accepted": 0, "angle_from_the_leaving_atom": 90}]}, {"point": "saddle 3", "what": "Between the two ends of its descents, Si3–N8 breaks.", "unstable_mode_per_cm": "96i", "that_mode_mostly_changes": ["Si3–N8"], "free_energy_at_25_C_kJ_per_mol": {"ωB97M-V": 40.3, "PBE0-D3(BJ)": 50.8, "r²SCAN-D4": 37.0, "LC-ωPBE-D3(BJ)": 51.2, "ωB97M-V in C-PCM": 42.7}, "energy_without_thermal_terms_by_ωB97M-V_kJ_per_mol": -37.5, "note": "By ωB97M-V, with the thermal terms, it lies under a neighbouring minimum, and so is no barrier from that side.", "centre": "Si3", "centre's_charge": 1.88, "centre's_neighbours": [{"atoms": "Si3–N8", "group": "NH₂(Si), which leaves", "length_ang": 2.615, "bond_order": 0.13, "charge": -0.99, "hydrogen_bonds_accepted": 0}, {"atoms": "Si3–O2", "group": "O(Si)", "length_ang": 1.651, "bond_order": 0.69, "charge": -1.01, "hydrogen_bonds_accepted": 0, "angle_from_the_leaving_atom": 179}, {"atoms": "Si3–O4", "group": "O(Si)", "length_ang": 1.636, "bond_order": 0.71, "charge": -1.01, "hydrogen_bonds_accepted": 0, "angle_from_the_leaving_atom": 78}, {"atoms": "Si3–O6", "group": "O(Si)", "length_ang": 1.634, "bond_order": 0.7, "charge": -1.0, "hydrogen_bonds_accepted": 0, "angle_from_the_leaving_atom": 78}, {"atoms": "Si3–O10", "group": "O(O)", "length_ang": 1.659, "bond_order": 0.73, "charge": -0.6, "hydrogen_bonds_accepted": 0, "angle_from_the_leaving_atom": 73}]}, {"point": "the products' complex", "molecules": "Si₄H₁₁O₆⁻ + SiH₅N + 2 H₂O", "free_energy_at_25_C_kJ_per_mol": {"ωB97M-V": -2.8, "PBE0-D3(BJ)": 7.6, "r²SCAN-D4": -6.1, "LC-ωPBE-D3(BJ)": 7.3, "ωB97M-V in C-PCM": -4.2}, "energy_without_thermal_terms_by_ωB97M-V_kJ_per_mol": -105.2, "centre": "Si3", "centre's_charge": 1.84, "centre's_neighbours": [{"atoms": "Si3–N8", "group": "NH₂(Si), which leaves", "length_ang": 3.941, "bond_order": 0, "charge": -1.01, "hydrogen_bonds_accepted": 1}, {"atoms": "Si3–O2", "group": "O(Si)", "length_ang": 1.761, "bond_order": 0.54, "charge": -1.03, "hydrogen_bonds_accepted": 0}, {"atoms": "Si3–O4", "group": "O(Si)", "length_ang": 1.691, "bond_order": 0.64, "charge": -1.0, "hydrogen_bonds_accepted": 1}, {"atoms": "Si3–O6", "group": "O(Si)", "length_ang": 1.684, "bond_order": 0.62, "charge": -1.0, "hydrogen_bonds_accepted": 1}, {"atoms": "Si3–O10", "group": "O(O)", "length_ang": 1.805, "bond_order": 0.5, "charge": -0.54, "hydrogen_bonds_accepted": 1}, {"atoms": "Si3–O14", "group": "OH", "length_ang": 1.675, "bond_order": 0.72, "charge": -0.91, "hydrogen_bonds_accepted": 0}]}], "barrier": {"at_25_C_kJ_per_mol": {"ωB97M-V": 42.9, "PBE0-D3(BJ)": 50.8, "r²SCAN-D4": 37.9, "LC-ωPBE-D3(BJ)": 51.2, "ωB97M-V in C-PCM": 43.6}, "range_over_the_methods_kJ_per_mol": 13.3, "that_range_as_percent_of_ωB97M-V's_barrier": 31, "by_ωB97M-V_it_runs": "from the separate reactants to intermediate 2", "its_parts_by_ωB97M-V_kJ_per_mol": {"energy_in_a_vacuum": -105.8, "the_continuum": 56.6, "zero_point_energy": 21.3, "thermal_enthalpy": -8.2, "minus_T_times_entropy": 79.1}, "the_same_rise_by_the_structures'_B3LYP-D4_kJ_per_mol": 52.1}, "rates": [{"celsius": 25, "barrier_by_ωB97M-V_kJ_per_mol": 42.9, "log10_of_the_rate_per_second_with_1_mol_per_L_of_etchant": {"ωB97M-V": 5.3, "PBE0-D3(BJ)": 3.9, "r²SCAN-D4": 6.1, "LC-ωPBE-D3(BJ)": 3.8, "ωB97M-V in C-PCM": 5.2}, "log10_of_the_dilute_rate_constant_from_the_separate_reactants_by_ωB97M-V_L_per_mol_s": 5.3}, {"celsius": 80, "barrier_by_ωB97M-V_kJ_per_mol": 56.3, "log10_of_the_rate_per_second_with_1_mol_per_L_of_etchant": {"ωB97M-V": 4.5, "PBE0-D3(BJ)": 3.6, "r²SCAN-D4": 5.3, "LC-ωPBE-D3(BJ)": 3.5, "ωB97M-V in C-PCM": 4.5}}], "no_reactants'_complex": "By ωB97M-V at 25 °C, the lowest that was found lies above both the separate reactants and a saddle or held point that leads on from it, so it's left out, and the path starts from the separate reactants.", "net_reaction": {"about": "That bond's reaction with the neutral reagent, between separate molecules in the continuum with no explicit water, each at 1 mol/L but for water, which is pure. Against eight measured equilibria, ωB97M-V's net reactions are 28 kJ/mol (109%) too favourable for the four in which HF replaces a borate's OH, and 6 (47%) off on average for the rest.", "smiles": "OO + [SiH3]N[Si](O[SiH3])(O[SiH3])O[SiH3] >> N[SiH3] + OO[Si](O[SiH3])(O[SiH3])O[SiH3]", "free_energy_at_25_C_kJ_per_mol": {"ωB97M-V": -9.7, "PBE0-D3(BJ)": -3.7, "r²SCAN-D4": -13.9, "LC-ωPBE-D3(BJ)": -0.9, "CCSD(T)": -11.1, "ωB97M-V in C-PCM": -15.0}, "energy_without_thermal_terms_by_ωB97M-V_kJ_per_mol": -5.5}, "other_saddles_or_held_points": {"about": "These are the structures' own B3LYP-D4 energies, with no thermal terms, above the separate reactants. None is on the paths above.", "list": [{"between": ["the products' complex", "an adduct"], "is_a_saddle": true, "energy_kJ_per_mol": -28.1, "changing_bonds_ang": ["Si–N 2.55"]}, {"between": ["the reactants' complex", "an adduct"], "is_a_saddle": true, "energy_kJ_per_mol": -17.8, "changing_bonds_ang": ["Si–O 2.24", "O–H 1.36", "O–H 1.10"]}, {"between": ["intermediate 2", "an adduct"], "is_a_saddle": true, "energy_kJ_per_mol": -13.3, "changing_bonds_ang": ["Si–O 2.25"]}]}, "starts_in_the_search": 8379, "series": ["Si–NHSiH₃, with NH₂ or OSiH₃ on the centre, in which what changes is the number of OSiH₃ groups on the centre", "Si(OSiH₃)₃–NHSiH₃ with each etchant"], "structures_ang": {"the separate cluster": ["Si -1.515 -2.627 -0.269", "N -1.395 -1.097 0.542", "Si -0.470 0.241 0.056", "O 0.039 -0.096 -1.452", "Si 1.338 -0.160 -2.464", "O 0.831 0.514 1.007", "Si 1.923 -0.288 1.950", "O -1.337 1.615 0.076", "Si -1.200 3.212 0.478", "H -2.203 -3.566 0.648", "H -2.288 -2.540 -1.535", "H -0.168 -3.153 -0.604", "H -1.940 -1.002 1.400", "H 2.587 -0.250 -1.671", "H 1.365 1.059 -3.306", "H 1.194 -1.359 -3.321", "H 3.128 0.563 2.068", "H 1.342 -0.527 3.292", "H 2.277 -1.586 1.326", "H -1.020 3.349 1.943", "H -0.039 3.812 -0.222", "H -2.448 3.885 0.057"], "saddle 1": ["Si -1.342 -0.058 2.438", "O -1.464 0.570 0.924", "Si -0.762 0.382 -0.553", "O -1.623 1.520 -1.432", "Si -2.834 2.581 -1.136", "O 0.754 1.006 -0.596", "Si 1.729 2.083 0.161", "N -1.107 -0.990 -1.497", "Si -2.106 -1.021 -2.904", "O 0.514 -1.272 0.671", "O 0.052 -2.651 0.586", "O 2.319 -1.341 2.585", "O 4.387 -0.879 0.766", "O 2.438 -1.464 -1.161", "H -0.068 0.298 3.100", "H -1.559 -1.527 2.473", "H -2.449 0.561 3.212", "H -4.040 1.895 -0.609", "H -2.412 3.616 -0.157", "H -3.180 3.244 -2.417", "H 3.027 2.106 -0.551", "H 1.124 3.440 0.123", "H 1.943 1.698 1.576", "H -0.761 -1.885 -1.147", "H -3.494 -0.554 -2.651", "H -2.171 -2.434 -3.361", "H -1.562 -0.198 -4.015", "H -0.652 -2.688 1.258", "H 2.116 -0.612 3.190", "H 1.603 -1.293 1.875", "H 3.755 -0.997 1.511", "H 3.817 -1.057 -0.015", "H 2.302 -0.716 -1.760", "H 1.703 -1.365 -0.484"], "intermediate 1": ["Si 1.312 -2.602 0.088", "O 0.694 -1.101 0.352", "Si -0.502 -0.132 -0.344", "O -0.220 1.542 -0.361", "Si -0.953 2.698 0.572", "O -1.382 0.000 1.166", "Si -1.208 -0.650 2.650", "N -1.889 -0.799 -1.126", "Si -3.429 -1.062 -0.397", "O 0.504 -0.257 -1.870", "O 0.033 0.630 -2.916", "O 3.139 0.081 -2.231", "O 2.588 0.652 1.683", "O 2.516 2.274 -0.638", "H 2.572 -2.522 -0.691", "H 0.336 -3.444 -0.646", "H 1.605 -3.218 1.404", "H -2.428 2.651 0.461", "H -0.481 3.997 0.027", "H -0.545 2.623 1.994", "H -1.116 -2.134 2.610", "H -2.401 -0.284 3.456", "H -0.002 -0.136 3.350", "H -1.806 -1.035 -2.112", "H -3.405 -2.019 0.740", "H -4.102 0.175 0.078", "H -4.300 -1.658 -1.449", "H 0.015 1.491 -2.452", "H 2.181 -0.133 -2.071", "H 3.631 -0.593 -1.737", "H 1.928 0.016 1.351", "H 2.669 1.290 0.940", "H 1.557 2.077 -0.650", "H 2.891 1.580 -1.226"], "saddle 2": ["Si -2.531 -1.722 -0.938", "O -1.552 -1.101 0.205", "Si -0.104 -0.135 0.320", "O 0.694 -1.308 1.206", "Si 0.264 -2.811 1.716", "O -0.922 1.073 1.168", "Si -2.419 0.995 1.872", "N 1.474 0.901 0.290", "Si 2.902 0.370 1.153", "O -0.080 -0.171 -1.405", "O 1.062 0.471 -2.045", "O -0.654 3.655 -0.089", "O -0.083 2.828 -2.693", "O 2.599 -1.767 -2.383", "H -3.645 -2.426 -0.248", "H -3.123 -0.672 -1.809", "H -1.834 -2.708 -1.806", "H -0.092 -3.702 0.586", "H -0.863 -2.765 2.679", "H 1.451 -3.375 2.405", "H -2.571 2.265 2.626", "H -2.520 -0.136 2.823", "H -3.514 0.917 0.876", "H 1.290 1.893 0.458", "H 3.930 1.436 0.999", "H 3.437 -0.870 0.548", "H 2.684 0.178 2.607", "H 1.540 0.813 -1.005", "H -0.476 3.382 -1.019", "H -0.746 2.810 0.392", "H 0.344 1.945 -2.529", "H -0.896 2.629 -3.182", "H 2.895 -1.950 -1.479", "H 2.059 -0.942 -2.299"], "intermediate 2": ["Si -2.642 -1.721 -0.970", "O -1.337 -0.784 -1.255", "Si -0.080 -0.044 -0.327", "O -0.489 1.496 -0.869", "Si -1.474 1.899 -2.140", "O 1.146 -0.826 -1.143", "Si 1.162 -1.955 -2.341", "N 1.322 0.800 0.769", "Si 3.016 0.650 0.229", "O -0.750 -0.733 1.066", "O -0.047 -0.691 2.348", "O 1.530 -2.795 2.019", "O -1.068 3.248 1.374", "O -1.327 1.343 3.363", "H -3.633 -1.052 -0.087", "H -2.279 -3.028 -0.364", "H -3.297 -1.986 -2.277", "H -1.037 1.244 -3.395", "H -2.897 1.587 -1.872", "H -1.339 3.369 -2.296", "H 0.597 -1.418 -3.602", "H 2.585 -2.308 -2.565", "H 0.421 -3.178 -1.951", "H 1.135 0.309 1.685", "H 3.821 1.523 1.121", "H 3.155 1.140 -1.156", "H 3.465 -0.744 0.393", "H -0.811 0.538 3.027", "H 2.058 -2.563 1.241", "H 0.936 -1.998 2.168", "H -0.881 2.713 0.580", "H 1.085 1.782 0.943", "H -1.160 2.581 2.097", "H -0.886 1.603 4.185"], "saddle 3": ["Si 1.076 -1.495 2.315", "O 0.847 -0.134 1.427", "Si 0.085 0.489 0.102", "O -0.853 1.659 0.757", "Si -1.190 2.156 2.293", "O 1.332 1.077 -0.775", "Si 2.974 1.081 -0.650", "N -1.147 1.448 -1.997", "Si -0.355 2.897 -2.555", "O -0.741 -0.767 -0.599", "O -0.585 -2.034 0.142", "O -2.077 -3.637 -1.369", "O -2.782 -1.726 1.621", "O 1.470 -2.893 -1.325", "H -0.162 -2.012 2.939", "H 1.969 -1.066 3.430", "H 1.791 -2.566 1.587", "H -2.222 3.213 2.195", "H 0.023 2.705 2.945", "H -1.712 1.026 3.102", "H 3.490 -0.308 -0.569", "H 3.506 1.738 -1.865", "H 3.407 1.835 0.552", "H -2.092 1.566 -1.627", "H 0.003 3.749 -1.398", "H -1.215 3.716 -3.456", "H 0.854 2.506 -3.313", "H -1.167 0.681 -2.669", "H -1.504 -3.032 -0.813", "H -1.505 -3.915 -2.098", "H -1.937 -1.869 1.103", "H -2.536 -1.109 2.325", "H 0.720 -2.597 -0.733", "H 2.236 -2.383 -1.023"], "the products' complex": ["Si -3.191 -0.322 -0.096", "O -2.195 0.934 -0.398", "Si -0.657 1.382 0.335", "O 0.134 1.116 -1.136", "Si -0.569 0.832 -2.610", "O -0.782 0.116 1.439", "Si -0.650 -0.120 3.057", "N 0.843 -2.262 0.294", "Si 1.034 -2.744 -1.363", "O 0.906 1.731 1.168", "O 1.625 2.880 0.650", "O 2.761 -0.332 1.157", "O 2.912 1.187 -1.187", "O -1.201 2.925 0.692", "H -4.310 -0.255 -1.074", "H -2.526 -1.641 -0.261", "H -3.779 -0.268 1.269", "H -1.259 -0.477 -2.679", "H 0.559 0.804 -3.576", "H -1.492 1.918 -3.012", "H 0.716 -0.558 3.431", "H -1.607 -1.188 3.437", "H -0.984 1.121 3.799", "H 0.102 -1.587 0.501", "H 2.116 -3.758 -1.408", "H 1.424 -1.558 -2.158", "H -0.183 -3.332 -1.988", "H 2.228 2.459 -0.007", "H 3.094 0.555 -0.456", "H 2.190 -1.087 0.867", "H 1.944 1.079 -1.317", "H 0.786 -3.021 0.975", "H -2.101 3.072 0.371", "H 2.111 0.398 1.283"]}, "run_times": ["search by a learned potential (OrbMol-v2) plus a model of solvation (34 atoms): 934 s on 32 vCPUs (AMD EPYC).", "convergence of saddles, with the descents to their ends, by B3LYP-D4 in C-PCM water, in PySCF, 6 runs (34 atoms): 1,076 to 3,101 s each on 16 vCPUs (AMD EPYC, Intel Xeon).", "relaxation of the lowest candidates by B3LYP-D4 in C-PCM water, in PySCF, 5 runs (34 atoms): 201 to 1,062 s each on 16 vCPUs (AMD EPYC, Intel Xeon).", "vibrations by B3LYP-D4 in C-PCM water, in PySCF, 7 runs (34 atoms): 1,174 to 2,292 s each on 32 vCPUs (AMD EPYC, Intel Xeon).", "def2-TZVPD single points in PySCF, in four functionals in SMD water, and in ωB97M-V also in C-PCM and a vacuum, 9 runs (34 atoms): 891 to 1,611 s each on 8 vCPUs (AMD EPYC, Intel Xeon).", "search by a learned potential (OrbMol-v2) plus a model of solvation, 3 runs (12 to 22 atoms): 237 to 442 s each on 16 vCPUs (AMD EPYC).", "relaxation of the lowest candidates by B3LYP-D4 in C-PCM water, in PySCF, 2 runs (19 to 22 atoms): 299 to 329 s each on 8 vCPUs (AMD EPYC, Intel Xeon).", "vibrations by B3LYP-D4 in C-PCM water, in PySCF, 2 runs (19 to 22 atoms): 369 to 541 s each on 16 vCPUs (AMD EPYC).", "relaxation of the lowest candidates by B3LYP-D4 in C-PCM water, in PySCF, 3 runs (4 to 12 atoms): 19 to 139 s each on 4 vCPUs (AMD EPYC).", "vibrations by B3LYP-D4 in C-PCM water, in PySCF, 3 runs (4 to 12 atoms): 13 to 170 s each on 4 vCPUs (AMD EPYC).", "search by a learned potential (OrbMol-v2) plus a model of solvation, 2 runs (4 to 7 atoms): 22 to 60 s each on 4 vCPUs (AMD EPYC).", "def2-TZVPD single points in PySCF, in four functionals in SMD water, and in ωB97M-V also in C-PCM and a vacuum, 5 runs (4 to 22 atoms): 22 to 565 s each on 4 vCPUs (AMD EPYC, Intel Xeon)."]}